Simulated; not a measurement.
{"property": "capture of carriers at a defect's level", "host": "orthorhombic Si₂N₂O", "formula": "Si2N2O", "space_group": "Cmc2_1", "defect": "Mn on a site of Si", "symbol": "Mn_Si", "level": "(0/-1)", "series": ["Capture at the levels of Mn_Si in orthorhombic Si₂N₂O", "Capture at the (0/-1) level of Mn_Si in orthorhombic Si₂N₂O, alone and with a neighbouring defect", "Capture at the (0/-1) level of defects on a site of Si in orthorhombic Si₂N₂O", "Capture at the (0/-1) level of Mn on a cation's site, in several hosts"], "method": "Every value is calculated by DFT, and not measured, in our plane-wave PAW DFT code. Each is under its method's name: the screened hybrid HSE06; DD-r²SCAN, which is r²SCAN with a share of 1/ε∞ = 0.311 of unscreened exact exchange; the middle-range hybrid HISS; or plain r²SCAN, whose gap is too narrow. The cell has 160 sites, on r²SCAN's lattice, with one mean-value k-point and smooth cutoffs centred on 510 eV (HSE06 and HISS) and 540 eV (DD-r²SCAN and r²SCAN). Each charge's start came from a search of many sites, shapes and spins in r²SCAN and HSE06. HSE06 relaxed those starts. To find two states that a downhill path joins, one charge's structure is then given the other charge and relaxed. Each method relaxed both states at those spins, and followed each along the line through the minima, with closed shells kept unpolarised. Lower electronic states were searched for at both minima's structures, and not at the other points. The points take a looser SCF tolerance than the default, which moved a test's energy by under 0.2 meV. Where the carrier leaves its orbital on the defect, the difference of the two curves is extended as a straight line. Levels have Kumagai and Oba's correction (Phys. Rev. B 89, 195205), and count from that method's own band edges. The ions beyond the cell are added, as a second vibration that a point charge displaces, to the relaxation energies, Huang–Rhys factors, light, barriers and cross-sections. Cross-sections follow Alkauskas, Yan and Van de Walle (Phys. Rev. B 90, 075202), on each method's anharmonic curves. All take HSE06's electron–phonon coupling with the bands within 26 meV of the edge, uncorrected for the cell's charge, and a point charge's Sommerfeld factor at HSE06's harmonic mean mass. That analysis is by our own code. There is no spin–orbit coupling, dispersion term, vibrational entropy or narrowing of the gap by vibrations.", "lab_check": {"result": "This kind missed most of the marks that were set before it was compared with measurements. Only its levels passed. The figures are HSE06's, mostly for Si, Ge and GaN, and no gate oxide or silicon nitride was checked.", "levels": "Passed in HSE06 and DD-r²SCAN, and missed in the other two. 55 of 57 were found, and missed by 0.13 eV on average (10% of the gap), and by up to 0.67. DD-r²SCAN's missed by 0.13, HISS's by 0.18 and r²SCAN's by 0.28. Differences within a host missed by 0.14 eV, which is 90% of their mean size, though those over 0.2 eV had the right sign in 93% of pairs. The only three in oxides (Ga₂O₃ and ZnO) were all about 0.4 eV too shallow (34 to 71% of their depth). HSE06's gaps of GaN and AlN are 8% too narrow, and the other hybrids' 5 to 16% too wide. Oxides' gaps may be further off.", "relaxation_energies": "Missed. 20 were too large by 0.17 eV on average (53% of the measured mean), as an offset and not a factor, and the other hybrids' were larger still. In GaN about 0.07 eV of that comes from how the measured ones are defined. Changes within a host were good to 28%, and those over 0.1 eV had the right sign in 96% of pairs. Ten phonon energies were 37% too low, largely as they leave out the ions beyond the cell.", "light": "Missed. All 16 energies were too low, by 0.45 eV on average (17%; DD-r²SCAN's missed by 12% and HISS's by 11%) and by up to 1.3 in ZnO, though changes over 0.2 eV within a host all had the right sign. Ten widths in GaN were within 11% on average, but their order was unreliable.", "cross_sections": "Missed badly. 30 of 44 got a value. The 16 that release under three times their relaxation energy were off by a median factor of 10, and by up to 10⁵. The other 14 were off by a median factor of about 6,000, and by up to 10¹⁰ or more, nearly all too low, as were all 7 at attractive centres.", "barriers": "Missed. The cross-sections' own had a value for only 11, which missed by 0.02 eV on average, or as much as their size. Of the 16 classical barriers on the curves, 8 were under 0.1 eV, and the rest were 0.12 to 2.3 eV. So a high barrier or a small cross-section here doesn't show that the real capture is slow."}, "known_error": "A random sample, of 69 levels of 25 defects, was repeated in HSE06 in a cell about twice as large, at one k-point. In gaps over 2 eV the levels moved by 0.3% of the gap on average, the relaxation energies by 1.5% of their mean and the barriers by 5% of theirs. In narrower gaps those were 1.3%, 7% and 27%, the last mostly in a few cases. Cross-sections typically moved under twofold, but at worst by over 10⁵ (in Ge). By the later, fuller set of those repeats, about one in nine distances between the minima, and one in seven Huang–Rhys factors, moved by 10% or more. Searching 26 crossings in all coordinates changed their barriers by about 20% of their mean, and lowered 5 by over 0.1 eV. In a small cell, VASP's HSE06 repeated 172 sums of the two relaxation energies to 0.3% of their mean in the wider gaps, and to 0.5% in the narrower. In one more it ended in another electronic state, and was 55% higher. A barrier that rests on an extended curve is rough. Searching 47 defects again, with three times the random moves, found a state that was over 0.1 eV lower at 5 of their 154 stable charges (3%), all in oxides.", "definitions": "Q is the mass-weighted distance along the straight line from the higher charge's minimum (x = 0) to the lower's (x = 1). A charge's relaxation energy is its energy at the other's structure above its own minimum. Its phonon energy is from the cell's curvature along Q about that minimum, and its Huang–Rhys factor counts the phonons in its relaxation. A barrier on the curves is the least classical energy at which the two states meet, with the carrier at its band's edge. Tunnelling or a crossing off the line can make a real activation energy far lower, and a repulsive centre's field adds to it. Marcus's is (released − λ)²/4λ, for the mean relaxation energy λ, where the two are within twofold. A capture is inverted if it releases more than the final charge's relaxation energy. Light's energies are vertical ones, between the level and that band's edge. They're given where they lie in the gap and both charges keep the carrier on the defect, and don't show that it glows. A width is at half height, for a Gaussian. It takes one vibration along the line for all those in the cell, and so is narrower than they would give wherever soft and stiff ones both take part. A cross-section is for direct capture by many phonons alone, into one final structure, and is the coefficient over √(3kT/m), with the density-of-states mass. It leaves out capture through excited or hydrogen-like states, other vibrations, Auger capture and light, so a real one can be far larger. The carrier is taken to be in its band, though many oxides trap holes by themselves. A host's atom between the sites, with an empty site beside it, has sometimes just swung aside by about 1 Å, with its bonds whole. A small v is a vacancy.", "band_gap_eV": {"HSE06": 6.6, "DD-r²SCAN": 8.05, "HISS": 7.43, "r²SCAN": 5.63}, "level_above_valence_band_eV": {"HSE06": 2.11, "DD-r²SCAN": 2.57, "HISS": 2.25, "r²SCAN": 1.97}, "distance_between_the_minima_u½Å": {"HSE06": 1.52, "DD-r²SCAN": 1.5, "HISS": 1.49, "r²SCAN": 1.47}, "longest_move_of_an_atom_Å": {"HSE06": 0.15, "DD-r²SCAN": 0.14, "HISS": 0.14, "r²SCAN": 0.14}, "part_of_each_relaxation_energy_from_ions_beyond_the_cell_eV": 0.24, "states": [{"charge": 0, "net_spin_μB": 3, "structure_in_HSE06": "One Mn lies on a 4-fold site of Si, with 1 O at 1.77 Å and 3 N at 1.81 to 1.84 Å.", "relaxation_energy_eV": {"HSE06": 0.92, "DD-r²SCAN": 0.94, "HISS": 0.97, "r²SCAN": 0.86}, "phonon_energy_meV": {"HSE06": 52, "DD-r²SCAN": 54, "HISS": 56, "r²SCAN": 51}, "Huang_Rhys_factor": {"HSE06": 15.0, "DD-r²SCAN": 15.0, "HISS": 15.0, "r²SCAN": 14.0}}, {"charge": -1, "net_spin_μB": 4, "structure_in_HSE06": "One Mn lies on a 4-fold site of Si, with 1 O at 1.81 Å and 3 N at 1.87 to 1.96 Å.", "relaxation_energy_eV": {"HSE06": 1.0, "DD-r²SCAN": 1.06, "HISS": 1.08, "r²SCAN": 0.92}, "phonon_energy_meV": {"HSE06": 51, "DD-r²SCAN": 54, "HISS": 54, "r²SCAN": 50}, "Huang_Rhys_factor": {"HSE06": 17.0, "DD-r²SCAN": 17.0, "HISS": 17.0, "r²SCAN": 16.0}}], "electron_capture": {"reaction": "Mn_Si(0) + e⁻ → Mn_Si(-1)", "centre": "neutral", "energy_released_eV": {"HSE06": 4.48, "DD-r²SCAN": 5.48, "HISS": 5.18, "r²SCAN": 3.66}, "barrier_rests_on_an_extended_curve_in": "HSE06, DD-r²SCAN, HISS and r²SCAN", "barrier_on_the_curves_eV": {"HSE06": "over 2.5", "DD-r²SCAN": "over 2.5", "HISS": "over 2.5"}, "Marcus's_barrier_eV": {"HSE06": "over 2.5", "DD-r²SCAN": "over 2.5", "HISS": "over 2.5", "r²SCAN": 2.14}, "emitted_light_eV": {"HSE06": 3.48, "DD-r²SCAN": 4.41, "HISS": 4.1, "r²SCAN": 2.74}, "its_width_at_0_K_eV": {"HSE06": 0.64, "DD-r²SCAN": 0.67, "HISS": 0.67, "r²SCAN": 0.62}, "absorbed_light_that_frees_the_carrier_eV": {"HSE06": 5.41, "DD-r²SCAN": 6.42, "HISS": 6.15, "r²SCAN": 4.52}, "doubts_on_the_cross_section": "In HSE06 the capture releases over three times its relaxation energy, where one vibration gives far too little, and other routes usually take over. The coupling along the line is very weak, as it is where symmetry forbids it, so other vibrations, or a band just past the edge, may carry the capture.", "direct_multiphonon_cross_section_at_300_K_cm²": {"HSE06": "under 1e-24", "DD-r²SCAN": "under 1e-24", "HISS": "under 1e-24", "r²SCAN": "under 1e-24"}, "in_HSE06": {"coupling_eV_per_u½Å": 0.0039, "coupling_taken_at": "Mn_Si(-1)", "Sommerfeld_factor_at_300_K": 1.0}}, "hole_capture": {"reaction": "Mn_Si(-1) + h⁺ → Mn_Si(0)", "centre": "attractive", "energy_released_eV": {"HSE06": 2.11, "DD-r²SCAN": 2.57, "HISS": 2.25, "r²SCAN": 1.97}, "barrier_rests_on_an_extended_curve_in": "HSE06 and r²SCAN", "Marcus's_barrier_eV": {"HSE06": 0.34, "DD-r²SCAN": 0.61, "HISS": 0.37, "r²SCAN": 0.32}, "emitted_light_eV": {"HSE06": 1.19, "DD-r²SCAN": 1.63, "HISS": 1.28, "r²SCAN": 1.1}, "its_width_at_0_K_eV": {"HSE06": 0.58, "DD-r²SCAN": 0.58, "HISS": 0.6, "r²SCAN": 0.57}, "absorbed_light_that_frees_the_carrier_eV": {"HSE06": 3.12, "DD-r²SCAN": 3.63, "HISS": 3.33, "r²SCAN": 2.89}, "doubts_on_the_cross_section": "An attractive centre often captures much faster through its hydrogen-like states.", "direct_multiphonon_cross_section_at_300_K_cm²": {"HSE06": 3.2e-16, "DD-r²SCAN": 1.6e-18, "HISS": 1.4e-16, "r²SCAN": 6.1e-16}, "its_range_among_the_hybrids_in_decades": 2.3, "in_HSE06": {"coupling_eV_per_u½Å": 0.034, "coupling_taken_at": "Mn_Si(0)", "Sommerfeld_factor_at_300_K": 41.0, "coefficient_at_300_K_cm³_per_s": 2.5e-09, "cross_section_cm²": {"150 K": 3.8e-16, "450 K": 4.5e-16}, "its_activation_energy_near_300_K_eV": 0.01}}, "agreement_between_methods": {"the_level_lies": {"in the gap's lower half": "HSE06, DD-r²SCAN, HISS and r²SCAN"}, "the_lower_barrier_on_the_curves_is": {"the hole's": "HSE06, DD-r²SCAN, HISS and r²SCAN"}, "the_electron's_capture_is": {"inverted": "HSE06, DD-r²SCAN, HISS and r²SCAN"}, "the_hole's_capture_is": {"inverted": "HSE06, DD-r²SCAN, HISS and r²SCAN"}, "range_of_λ_among_the_hybrids_as_percent_of_its_mean": 6}, "atoms_in_HSE06": {"orbital_that_takes_the_carrier": "By Löwdin's projections at x = 0.5 and one k-point, which can make like atoms differ, it has 47% on Mn1 (mostly d), 20% on N2 (mostly p) and 18% on N1 (mostly p), and 0% on the half of the atoms that is furthest from the defect.", "columns": "atom | place at x = 0, in Å from the defect's middle | move to x = 1, in Å | moments at x = 0 and 1, in μB | Bader charges likewise", "nearest_atoms": ["Mn1 | 0.00 0.00 0.00 | 0.06 0.01 -0.04 | 2.73 3.56 | 1.82 1.71", "O1 | 1.63 0.42 0.54 | 0.05 0.03 0.09 | 0.09 0.09 | -1.43 -1.50", "N1 | -0.47 -1.57 0.76 | 0.10 -0.11 0.00 | -0.01 0.05 | -1.96 -2.18", "N2 | -1.08 1.24 0.79 | -0.07 0.07 0.01 | 0.02 0.08 | -2.00 -2.23", "N3 | -0.57 -0.22 -1.73 | -0.01 0.00 -0.05 | 0.06 0.04 | -2.07 -2.17", "Si1 | -0.09 -1.68 2.45 | 0.01 -0.01 -0.03 | 0.01 0.02 | 3.23 3.23", "Si2 | -1.41 1.07 2.46 | -0.01 0.02 -0.03 | 0.01 0.02 | 3.24 3.23", "Si3 | -1.42 2.73 0.00 | -0.04 0.02 0.01 | 0.01 0.02 | 3.23 3.23", "Si4 | -1.42 -2.79 -0.01 | 0.05 -0.01 0.02 | 0.01 0.02 | 3.23 3.23", "O2 | -2.98 3.09 0.22 | -0.03 0.11 -0.06 | 0.00 0.00 | -1.69 -1.69"]}, "curves_in_HSE06": {"columns": "x | Q in u½Å | the cell's energy in eV above its own minimum, of Mn_Si(0) | of Mn_Si(-1). Brackets mark a point that the curve leaves out, as one charge's electrons are changing their state there or before it, and a dash one that wasn't obtained.", "points": ["-1.70 | -2.59 | 2.619 | –", "-1.28 | -1.95 | 1.417 | –", "-0.86 | -1.31 | 0.616 | (2.709)", "-0.44 | -0.67 | 0.152 | 1.619", "0.00 | 0.00 | 0.000 | 0.762", "0.25 | 0.38 | 0.046 | 0.422", "0.50 | 0.76 | 0.180 | 0.185", "0.75 | 1.14 | 0.394 | 0.045", "1.00 | 1.52 | 0.682 | 0.000", "1.44 | 2.19 | 1.337 | 0.134", "1.93 | 2.94 | (2.256) | 0.589", "2.45 | 3.72 | (3.216) | 1.388", "3.01 | 4.57 | – | 2.586"]}, "host_crystal": {"primitive_cell_Å": ["0.0000 0.0000 4.8559", "4.4423 2.7505 0.0000", "-4.4423 2.7505 0.0000"], "supercell_matrix": [[-2, 2, 1], [-2, -2, -1], [0, -2, 1]], "nearest_image_Å": 13.5, "means_over_directions_in_r²SCAN": {"optical_permittivity": 3.21, "static_permittivity": 5.98, "mean_longitudinal_optical_phonon_meV": 130}, "masses_of_one_band_and_valley_in_HSE06": {"electron": {"density_of_states": 0.46, "harmonic_mean": 0.46}, "hole": {"density_of_states": 2.3, "harmonic_mean": 2.3}}}, "run_times": ["HSE06 relaxation and search for lower electronic states in our DFT code, 3 runs (160 atoms): 33 to 37 s each on one H100.", "HSE06 in our DFT code: both charges' relaxations, the points of both curves, and the searches for lower electronic states (160 atoms): 219 s on one H100.", "HSE06 relaxation of the perfect supercell, and band edges in the primitive cell, in our DFT code (160 atoms): 15 s on one H200.", "HSE06 electron–phonon couplings with the band edges in our DFT code (160 atoms): 155 s on one H100.", "DD-r²SCAN in our DFT code: both charges' relaxations, the points of both curves, and the searches for lower electronic states (160 atoms): 328 s on one H100.", "DD-r²SCAN relaxation of the perfect supercell, and band edges in the primitive cell, in our DFT code (160 atoms): 26 s on one H200.", "HISS in our DFT code: both charges' relaxations, the points of both curves, and the searches for lower electronic states (160 atoms): 354 s on one H100.", "HISS relaxation of the perfect supercell, and band edges in the primitive cell, in our DFT code (160 atoms): 36 s on one H200.", "r²SCAN in our DFT code: both charges' relaxations, the points of both curves, and the searches for lower electronic states (160 atoms): 916 s on 32 vCPUs (AMD EPYC 9755).", "r²SCAN relaxation of the perfect supercell, and band edges in the primitive cell, in our DFT code (160 atoms): 18 s on 32 vCPUs (AMD EPYC)."]}